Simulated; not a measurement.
{"formula": "AgC4O2Br2", "space_group": "P2_1/c", "property": "spin–orbit splittings at the band edges", "method": {"name": "r²SCAN with spin–orbit coupling", "program": "dft", "known_error": "In our tests on 11 semiconductors with no atom heavier than tellurium, r²SCAN's split-off energies were typically 5% under the measured ones (in Carrier and Wei, arXiv:cond-mat/0403409), while its gaps are usually too narrow, and its spin splittings have had only one test against measurement (Sakano et al., arXiv:1205.3005)."}, "notes": ["The bands, and so the gap, were made self-consistent with spin–orbit coupling, with no atom moved.", "The crystal has an inversion, which with time reversal keeps every level twofold, so no band's spins are split.", "Coordinates of k are in the reciprocal axes of the conventional cell.", "The remaining notes are on the crystal's structure and ground state.", "r²SCAN+rVV10 puts Cu's and Ag's filled d levels too high, so such a compound's gap is typically 0.8 to 1.5 eV too narrow, and can close."], "values": {"r²SCAN_gap_without_the_coupling_eV": 2.84, "r²SCAN_gap_with_the_coupling_eV": 2.83, "valence_top_at": "zone-boundary point k = (0, 0.5, 0)", "conduction_bottom_at": "Γ", "valence_spin_splitting_meV": 0, "valence_spin_splitting_coefficient_α_eV_Å": 0, "conduction_spin_splitting_meV": 0, "conduction_spin_splitting_coefficient_α_eV_Å": 0}, "structure": {"cell": {"a": 9.758, "b": 5.659, "c": 12.52, "beta": 122.03}, "sites": [["Ag", "4e", 0.0778, 0.216, 0.5061], ["C", "4e", 0.2442, 0.7344, -0.0001], ["C", "4e", 0.3408, 0.0314, 0.905], ["C", "4e", 0.378, 0.6322, 0.4998], ["C", "4e", 0.4606, 0.1656, 0.9055], ["O", "4e", 0.1545, 0.6451, 0.5239], ["O", "4e", 0.234, 0.5186, 0.9763], ["Br", "4e", 0.1234, 0.0562, 0.7711], ["Br", "4e", 0.4049, 0.1066, 0.2792]], "relaxed_in": "r²SCAN+rVV10", "starting_structure": "a calculated one from the Materials Cloud three-dimensional crystals database, as copied in the data set Massive Atomic Diversity"}, "ground_state": {"method": "r²SCAN+rVV10", "program": "dft", "energy_above_hull_meV_per_atom": 336, "magnetic_order": "none"}, "notes_on_the_results": {"notes": ["Without the coupling, neither edge is a threefold level that lies clear of the other bands, so no split-off energy is given."]}, "run_times": {"this_property": ["r²SCAN single point (36 atoms, 16 k-points): 34 s on 4 vCPUs (Intel Xeon).", "r²SCAN single point (36 atoms, 72 k-points): 9 s on 16 vCPUs (AMD EPYC).", "r²SCAN single point with band energies, 3 runs (36 atoms, 16 k-points): from 10 s (bands at 15 k-points) to 36 s (bands at 55 k-points) on 16 vCPUs (Intel Xeon), summing to 71 s.", "r²SCAN+SOC single point with band energies (36 atoms, 16 k-points, with a search for the band edges over many further k-points): 23 s on 16 vCPUs (AMD EPYC).", "Together these used 30 vCPU-minutes."]}}